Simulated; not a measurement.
{"formula": "K2PbSc2O6", "space_group": "C2/m", "property": "orbital make-up of the electronic states", "method": {"name": "r²SCAN, with Löwdin's projections of the states", "program": "our DFT code", "known_error": "In our tests on 61 crystals, our DFT code and VASP agreed within 0.05 eV on a centre and 1 point on a share nine times in ten, but another choice of orbitals often changes a share by 10 to 60% of itself, and typically moves a centre by 0.1 eV, or by 0.3 for an early metal's d and 0.7 for a metal's p."}, "notes": ["Our DFT code projects the states on free atoms' orbitals, made orthogonal by Löwdin's method, and our own script averages over energy, so counts and shares are approximate.", "A shell's centre is the mean energy of the middle 80% of its filled states, over all its element's atoms, and its marks are the means around their 10% and 90% points. Its count includes its share of the bonds, so a formally empty shell has one too.", "What a shell has below the lowest energy that is counted, as in the 2s bands of N, O and F, is left out, so its count can be short.", "Energies are from the valence-band top, and states are counted down to −12 eV, or −17 for K 3p and Pb 6s. A shell may have gaps between its marks, so its centre is a mean and needn't be a level. Weight in a distant band can pull a mark far out, and the centre too.", "The shares of the highest filled and the lowest empty state are means over any states that are degenerate with them. Those within 0.3 eV can differ, since a flatter band nearby can outweigh that state.", "The rest of the states lies in shells that aren't named, such as most elements' outer s, or in no orbital, as between the atoms. Most metals' empty p shells aren't projected on, so their neighbours' counts and shares take in part of that weight.", "The d shell of Sc is wide enough to take in part of the neighbours' states, so its weight in the filled states can be too high.", "These states are calculated without spin–orbit coupling, which would split Pb 6p.", "The remaining notes are on the crystal's structure and ground state.", "The gap in r²SCAN is typically 20 to 30% too narrow, by our tests."], "values": {"filled_shells": {"K 3p": {"electrons_per_atom": 6.0, "centre_eV": -11.78, "lower_mark_eV": -12.2, "upper_mark_eV": -11.5}, "Pb 6s": {"electrons_per_atom": 0.9, "centre_eV": -6.37, "lower_mark_eV": -7.0, "upper_mark_eV": -6.2}, "Pb 6p": {"electrons_per_atom": 0.9, "centre_eV": -2.83, "lower_mark_eV": -3.2, "upper_mark_eV": -1.9}, "Sc 3d": {"electrons_per_atom": 1.2, "centre_eV": -1.86, "lower_mark_eV": -3.5, "upper_mark_eV": -0.8}, "O 2p": {"electrons_per_atom": 5.0, "centre_eV": -1.31, "lower_mark_eV": -3.0, "upper_mark_eV": -0.2}}, "shares_within_0.3_eV_of_the_valence_band_top_percent": {"O 2p": 95, "Sc 3d": 1, "the rest": 3}, "shares_within_0.3_eV_of_the_conduction_band_bottom_percent": {"O 2p": 37, "Pb 6s": 30, "Sc 3d": 13, "the rest": 20}, "shares_of_the_highest_filled_state_percent": {"O 2p": 98, "the rest": 2}, "shares_of_the_lowest_empty_state_percent": {"O 2p": 35, "Pb 6s": 23, "Sc 3d": 6, "the rest": 36}}, "structure": {"cell": {"a": 5.591, "b": 9.716, "c": 6.55, "beta": 106.59}, "sites": [["K", "4g", 0, 0.1676, 0], ["Pb", "2c", 0, 0, 0.5], ["Sc", "4h", 0, 0.3338, 0.5], ["O", "4i", 0.2781, 0, 0.3265], ["O", "8j", 0.2267, 0.1734, 0.674]], "relaxed_in": "r²SCAN", "starting_structure": "a calculated one from the Alexandria database"}, "ground_state": {"method": "r²SCAN", "program": "our DFT code", "energy_above_hull_meV_per_atom": 34, "magnetic_order": "none"}, "notes_on_the_results": {"notes": ["The highest energy at which K 3p holds most of the states is −11.47 eV, and the next band begins 5.00 eV above that."]}, "run_times": {"this_property": ["Our DFT code, r²SCAN single point with density of states (11 atoms, 144 k-points, 1,296-point k-mesh for the density of states): 40 s on 16 vCPUs (Intel Xeon)."]}}